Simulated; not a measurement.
{"formula": "Ba3(BO3)As", "space_group": "P6_3/mmc", "property": "point defect", "of": {"defect": "interstitial H"}, "method": {"name": "r²SCAN supercell at one k-point, searched from several starting structures in PBEsol, relaxed in VASP, given its energies by single points in our DFT code, corrected for its size, and set against HSE06's band edges", "program": "VASP 6.6.1 for the supercells' structures, with our DFT code for their energies, our DFT code for the band edges and the permittivity, and pydefect 0.10.1 for the correction", "known_error": "Hydrogen's levels were 0.07 eV from measured ones on average in eight semiconductors; formation energies were 0.5 eV off for Schottky and Frenkel pairs, nearly all in halides, and a like calculation of neutral oxygen vacancies was 0.8 eV off. All those tests but the oxygen vacancies' had VASP's energies for the supercells, and not our DFT code's. The cells weren't relaxed again in our DFT code, which would usually change the energies only slightly."}, "notes": ["Charges from +1 to −1 were calculated, in a supercell of 48 atoms whose images lie 9.6 Å apart. There, at one mean-value k-point, away from Γ, VASP relaxed eleven defect structures with PBEsol, and then, with r²SCAN, the best at each charge that the defect held. A relaxation stops, often at its first step in the second functional, once it is predicted to gain under 4 meV more in the first or 8 meV in the second, and that gain is counted. One that runs out of steps may have up to 50 meV left. The size correction (after Kumagai and Oba) uses a static permittivity of 13.6 to 15.2 by axis.", "Only its likeliest places were calculated, so a lower one may have been missed. Only the nearest neighbours are listed, so longer bonds may be left out.", "The remaining notes are on the crystal's structure and ground state.", "The gap in r²SCAN is typically 20 to 30% too narrow, by our tests."], "values": {"host_band_gap_eV": 2.29, "stable_charges": [1, -1], "transition_levels": [{"charges": "+1/-1", "above_valence_band_eV": 1.05, "below_conduction_band_eV": 1.24}], "formation_energy_with_fermi_level_at_valence_band_top_eV": {"+1": 0.16, "-1": 2.26}, "formation_energy_with_fermi_level_in_mid_gap_eV": 1.11, "growth_for_these_energies": {"favours_the_defect": "most", "chemical_potentials_from_elements_at_0_K_eV": {"H": -0.71}, "in_equilibrium_with": ["H₂ gas at 1000 K and 1 bar"]}}, "structure": {"cell": {"a": 5.534, "c": 13.914}, "sites": [["Ba", "2b", 0, 0, 0.25], ["Ba", "4f", "1/3", "2/3", 0.6021], ["B", "2c", "1/3", "2/3", 0.25], ["As", "2a", 0, 0, 0], ["O", "6h", 0.4782, 0.9564, 0.25]], "relaxed_in": "r²SCAN", "starting_structure": "a measured one from the Crystallography Open Database"}, "ground_state": {"method": "r²SCAN", "program": "our DFT code", "energy_above_hull_meV_per_atom": 0, "magnetic_order": "none"}, "notes_on_the_results": {"notes": ["Aligned by the mean electrostatic potential, HSE06's valence-band top lies 0.30 eV below r²SCAN's, and its conduction-band bottom 0.20 eV above r²SCAN's, whose gap is 1.80 eV with the supercell's settings. Unless it is said below, a deep level stays put while those edges move, so its depth changes by that edge's shift.", "The formation energies and levels are from single points in our DFT code with r²SCAN, at the same k-point, on the structures that VASP relaxed: the perfect cell's and the defect's at charges of +1, 0 and −1, and also as the trapped hole distorts it. The elements' energies are our DFT code's too, as the chemical potentials are. The structures, the spins, the orbitals that decide which states count and the relaxation that follows a capture are VASP's. So are r²SCAN's own gap and band edges above.", "The level (+1/−1) takes more than one electron at once (negative U), and there the charge 0 lies 0.26 eV higher with its hole self-trapped (and its self-interaction taken out).", "At a charge of +1, it has 1 As at 1.54 Å. At a charge of −1, it has 1 B at 2.48 Å, 4 Ba at 2.50 to 2.99 Å and 3 O at 2.87 Å.", "The following capture's numbers are only for information, and aren't settled, since one of its two states is never stable. At a charge of 0 the defect can capture an electron from the conduction-band bottom, which frees 1.51 eV. The atoms then move, by 5.1 amu^½ Å in mass-weighted distance, and give 1.33 eV to phonons, so the emission peaks at 0.17 eV. Of that relaxation, 0.24 eV is the correction for the cell's size, mostly for the ions' polarisation beyond it. The motion and its forces are only those within the cell. By the forces that set off that motion, the phonons' mean energy is 47 meV, and so the Huang–Rhys factor is 28. That makes the band 0.59 eV wide at half its height in the cold, and 0.69 eV at 300 K. The two states' parabolas cross 0.01 eV up, which is the classical barrier to capture without light. Any error in HSE06's gap passes into these energies. This capture is at the level (0/−1), 0.79 eV above the valence-band top and 1.51 eV below the conduction-band bottom. That isn't among the levels above, since the state at a charge of 0 misses being stable by 0.26 eV where it comes nearest. In that state the hole traps itself. 34% of its orbital is on one As, with 13% on one H and 33% in all on five Ba nearby. The As's 8 bonds to Ba, of 3.38 to 3.64 Å, change by between −0.10 and +0.09 Å. Farther out, one H at 3.56 Å moves most, by 1.50 Å inwards.", "With the Fermi level at the valence-band top, the formation energy is 1.47 eV at a charge of 0. By these runs that charge is never stable.", "H₂ is taken as no richer than at 1000 K and 1 bar, and all else is at 0 K. Steam and hydrogen's other gaseous compounds are counted only as solids at 0 K, so in a crystal that hydrogen reduces easily the true formation energy is higher. With the Fermi level less than 0.04 eV below the conduction-band bottom its energy is below zero, so it would form until it had pushed the Fermi level back."]}, "run_times": {"this_property": ["Our DFT code, r²SCAN single point, 6 runs: from 8 s (16 atoms, 32 k-points) to 46 s (49 atoms, 1 k-point, spin-polarised) on 4 vCPUs, summing to 2.1 min.", "Our DFT code, HSE06 single point with band energies (16 atoms, 32 k-points, bands at 1 k-point): 52 s on 16 vCPUs (AMD EPYC).", "Our DFT code, r²SCAN single point with band energies, 2 runs (16 atoms, 81 k-points): 14 s (bands at 4 k-points) and 15 s (bands at 13 k-points) on 4 vCPUs.", "Our DFT code, r²SCAN DFPT Γ-point phonons, permittivity and Born charges with their ground state (16 atoms, 50 k-points, further k-points of its own for the field's response): 59 s on 16 vCPUs (AMD EPYC).", "pydefect, finite-size charge corrections, 21 runs: 2 to 4 s each on 4 vCPUs, summing to 49 s.", "Its runs, timed or not, include those on the perfect crystal, and any on an element, but not those behind its hull of competing phases."]}}